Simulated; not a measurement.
{"material": "amorphous Si₃₈H₂₉C₂₁N₁₂ at 2.510 g/cm³", "family": "covalent amorphous films", "design": {"base": "Si", "second": "H", "second_percent": 29, "third": "N", "third_percent": 12, "fourth": "C", "fourth_percent": 21, "packing": 104}, "nominal_atomic_percent": {"C": 21.0, "H": 29.0, "N": 12.0, "Si": 38.0}, "method": "One cell of this glass, which learned potentials quenched from the melt and DFT then relaxed. One cell's values scatter about the glass's. Springs hindered gas molecules from forming while it was hot, and where there is Si they also hinder any O from bonding to C or H. The density is an input. So fast a quench leaves far more dangling bonds than a real film has, and the composition may really crystallise or unmix. VASP then calculated the cells in r²SCAN+rVV10 at one k-point, without spin. A cell counts as relaxed if no force is over 0.15 eV/Å. A learned potential proposes how the ions follow a strain or a field, and directions in which it slides are pinned. That can leave one cell's modulus a fifth too high. The moduli are Voigt's averages, an upper bound. Neighbours are counted within 0.4 Å of the sum of their covalent radii but not across four-membered rings, and their means are over the atoms other than hydrogen. The mean bond length averages each kind of bond's median, and leaves out bonds to hydrogen. The formation energy is from the elements' crystals and molecules, whose runs had their own cutoff and k-meshes, with no correction. The electrons' responses are plain r²SCAN's. The spectrum is of independent electrons on a finer mesh, with the empty bands raised by HSE06's shift. The index is at 633 nm, from ε∞ in a finite field, with that spectrum's dispersion. A defect's absorption can pull a cell's index below √ε∞.", "check_against_measurements": {"summary": "Against measurements on deposited films, at their measured densities, this method's mean error, and its root-mean-square error in a change, were: Young's modulus 15% high and 31% (9 cases, and 4 with no value); index 31% high and 76% (10 cases, and 7 with no value); dielectric constant κ 4% low and 23% (13 cases, and 1 with no value). Over amorphous materials of all sorts, they were 1% high and 2% for 50 bond lengths, and 1% high and 13% for 53 coordination numbers. The index did no better than predicting no change. No formation energy or thermal conductivity was compared.", "properties": {"Young's modulus": {"bar": "missed, with an error in a change of 31%, against a bar of 22% and 143% for predicting no change", "least_change_taken_as_resolved": "37%"}, "dielectric constant κ": {"bar": "missed, with an error in a change of 23%, against a bar of 15% and 40% for predicting no change", "least_change_taken_as_resolved": "27%"}, "mean bond length": {"bar": "missed, with an error in a change of 2.7% among films, against a bar of 2% and 22% for predicting no change", "least_change_taken_as_resolved": "4%"}, "mean coordination number": {"bar": "missed, with an error in a change of 13% (15% among films), against a bar of 10% and 69% for predicting no change", "least_change_taken_as_resolved": "17%"}}, "failed": {"refractive index": "an error in a change of 76%, against a bar of 3.5% and 18% for predicting no change"}}, "atoms_in_the_cell": {"C": 26, "H": 37, "N": 15, "Si": 48}, "density_g_per_cm3": 2.51, "youngs_modulus_gpa": 180.94, "mean_coordination": 3.831, "mean_bond_length_angstrom": 1.87, "formation_energy_ev_per_atom": -0.173, "pressure_gpa": 0.514, "bulk_modulus_gpa": 109.214, "shear_modulus_gpa": 73.921, "failures": [], "structure_from_the_learned_potential": {"cubic_cell_side_angstrom": 10.807, "positions_angstrom": {"C": [[4.688, 3.62, 9.184], [3.767, 5.216, 0.62], [4.433, 9.74, 6.986], [10.491, 3.386, 5.544], [5.271, 7.812, 1.114], [4.77, 3.851, 5.898], [10.478, 4.48, 8.496], [9.532, 0.852, 0.383], [3.522, 7.857, 9.428], [3.62, 6.922, 6.206], [4.99, 0.305, 2.184], [4.905, 2.939, 2.777], [8.321, 7.088, 0.435], [9.498, 9.171, 6.591], [0.479, 6.932, 10.085], [4.298, 8.691, 3.962], [8.597, 6.826, 8.214], [7.257, 7.952, 3.221], [7.936, 4.127, 6.801], [9.263, 6.342, 5.183], [6.862, 5.006, 1.455], [6.727, 2.021, 0.272], [4.307, 6.032, 3.289], [9.451, 3.899, 0.646], [6.693, 8.09, 6.079], [6.009, 1.738, 7.743]], "H": [[2.947, 0.162, 3.972], [3.599, 2.148, 0.521], [7.161, 8.956, 3.676], [7.489, 0.108, 9.483], [10.564, 1.849, 7.691], [0.189, 0.572, 5.939], [7.755, 10.2, 4.728], [7.412, 1.618, 2.836], [10.055, 8.3, 3.886], [3.334, 2.031, 7.505], [4.468, 0.972, 9.805], [9.753, 1.313, 10.222], [2.226, 10.77, 8.143], [8.438, 4.11, 4.012], [0.241, 0.577, 2.702], [2.128, 4.538, 5.024], [4.73, 10.118, 10.665], [10.091, 2.406, 5.242], [3.389, 9.847, 1.387], [1.744, 2.353, 4.121], [8.572, 2.215, 8.544], [0.616, 2.36, 1.658], [8.752, 0.335, 8.127], [1.171, 8.931, 8.354], [2.59, 0.791, 5.979], [8.319, 1.506, 6.268], [0.014, 2.228, 9.71], [1.706, 3.136, 7.329], [2.354, 1.364, 2.326], [2.369, 3.628, 2.325], [6.847, 2.782, 4.663], [0.547, 4.309, 3.243], [8.859, 0.292, 3.46], [9.382, 2.302, 2.898], [0.224, 10.787, 8.328], [1.467, 9.681, 2.794], [5.768, 9.988, 9.226]], "N": [[9.553, 9.22, 9.72], [1.612, 9.234, 5.972], [2.296, 7.575, 1.605], [6.307, 5.713, 5.032], [5.664, 5.904, 7.851], [1.683, 3.791, 10.544], [7.222, 9.858, 0.989], [1.427, 7.032, 4.265], [10.27, 6.301, 2.27], [1.197, 9.67, 0.066], [0.631, 6.834, 7.063], [2.589, 5.365, 8.517], [7.499, 4.378, 9.463], [9.784, 9.27, 1.837], [5.173, 0.871, 5.039]], "Si": [[5.744, 0.267, 6.619], [7.649, 9.7, 6.117], [5.422, 7.592, 2.931], [4.792, 8.371, 5.768], [6.524, 6.538, 0.317], [9.725, 7.298, 6.754], [9.747, 10.079, 8.209], [8.194, 8.541, 1.649], [5.912, 5.055, 9.382], [4.511, 5.562, 5.053], [2.048, 9.336, 1.495], [2.676, 10.377, 6.791], [0.008, 3.628, 10.099], [5.381, 2.581, 4.591], [7.758, 0.44, 0.074], [3.16, 4.358, 9.828], [6.3, 4.782, 6.44], [9.032, 4.483, 5.313], [9.393, 7.503, 9.805], [10.116, 10.352, 3.237], [2.901, 7.303, 3.336], [7.726, 2.338, 7.345], [2.11, 4.579, 1.228], [0.825, 6.441, 1.148], [5.488, 9.719, 1.029], [8.666, 4.939, 8.305], [4.951, 8.935, 8.632], [4.52, 2.884, 7.451], [4.373, 10.605, 3.849], [3.728, 1.699, 1.921], [1.596, 8.433, 9.643], [10.294, 9.984, 0.316], [7.621, 3.677, 0.236], [0.046, 9.961, 5.502], [6.717, 7.442, 7.836], [5.022, 4.706, 2.073], [6.18, 1.729, 2.044], [3.771, 7.072, 0.389], [10.49, 6.916, 3.862], [5.518, 1.977, 9.602], [8.841, 5.567, 1.454], [1.11, 3.646, 4.428], [7.482, 6.983, 4.808], [3.774, 6.501, 7.997], [0.891, 5.875, 8.517], [0.239, 3.164, 7.282], [9.957, 2.302, 1.552], [1.803, 7.498, 5.929]]}}, "structure_relaxed_by_dft": {"cubic_cell_side_angstrom": 10.807, "positions_angstrom": {"C": [[4.689, 3.634, 9.155], [3.766, 5.286, 0.638], [4.362, 9.7, 7.021], [10.572, 3.344, 5.553], [5.242, 7.844, 1.104], [4.825, 3.823, 5.856], [10.607, 4.485, 8.484], [9.411, 0.88, 0.375], [3.182, 8.293, 9.892], [3.668, 6.856, 6.111], [4.969, 0.312, 2.184], [4.9, 2.941, 2.773], [8.298, 7.104, 0.453], [9.503, 9.16, 6.625], [0.424, 6.976, 10.151], [4.295, 8.693, 3.964], [8.716, 6.758, 8.2], [7.243, 7.928, 3.239], [8.031, 4.061, 6.759], [9.299, 6.322, 5.2], [6.832, 5.011, 1.376], [6.675, 2.026, 0.24], [4.323, 6.038, 3.269], [9.465, 3.914, 0.617], [6.708, 8.037, 6.114], [6.03, 1.732, 7.74]], "H": [[2.927, 0.167, 3.953], [3.611, 2.193, 0.507], [7.161, 8.927, 3.716], [7.319, 0.026, 9.497], [0.781, 2.002, 7.713], [0.207, 0.559, 5.986], [7.768, 10.128, 4.754], [7.436, 1.657, 2.772], [10.146, 8.325, 3.956], [3.318, 2.05, 7.472], [4.396, 0.994, 9.734], [9.668, 1.288, 10.197], [2.146, 10.792, 8.116], [8.53, 4.071, 3.982], [0.195, 0.571, 2.726], [2.158, 4.35, 4.597], [4.869, 10.285, 10.601], [10.103, 2.355, 5.425], [3.275, 9.952, 1.55], [1.576, 2.119, 3.945], [8.701, 2.158, 8.484], [0.601, 2.258, 1.523], [8.506, 0.178, 8.148], [0.959, 9.069, 8.504], [2.595, 0.797, 5.958], [8.318, 1.418, 6.232], [0.05, 2.186, 9.76], [1.949, 3.91, 6.934], [2.338, 1.384, 2.303], [2.364, 3.668, 2.336], [6.89, 2.704, 4.62], [0.336, 4.054, 3.071], [8.831, 0.353, 3.57], [9.401, 2.301, 2.882], [0.019, 0.181, 8.363], [1.366, 9.626, 2.922], [5.607, 9.452, 9.303]], "N": [[9.484, 9.234, 9.769], [1.604, 9.216, 5.96], [2.225, 7.588, 1.714], [6.373, 5.646, 4.956], [5.836, 5.78, 7.714], [1.724, 3.857, 10.516], [7.186, 9.868, 1.036], [1.434, 6.965, 4.317], [10.253, 6.3, 2.293], [1.017, 9.767, 0.247], [0.695, 6.864, 7.108], [2.732, 5.568, 8.588], [7.552, 4.352, 9.414], [9.671, 9.31, 1.926], [5.182, 0.824, 5.065]], "Si": [[5.719, 0.209, 6.672], [7.641, 9.642, 6.148], [5.416, 7.597, 2.921], [4.805, 8.35, 5.783], [6.496, 6.591, 0.236], [9.787, 7.28, 6.781], [9.658, 10.087, 8.258], [8.131, 8.539, 1.684], [5.958, 5.031, 9.296], [4.579, 5.549, 5.006], [1.956, 9.368, 1.595], [2.641, 10.381, 6.78], [0.06, 3.612, 10.074], [5.414, 2.538, 4.586], [7.664, 0.421, 0.06], [3.221, 4.468, 9.838], [6.403, 4.721, 6.372], [9.113, 4.445, 5.298], [9.385, 7.496, 9.826], [10.059, 10.377, 3.294], [2.889, 7.287, 3.389], [7.786, 2.287, 7.322], [2.132, 4.61, 1.221], [0.794, 6.458, 1.157], [5.459, 9.737, 0.994], [8.771, 4.901, 8.266], [4.531, 8.666, 8.688], [4.525, 2.894, 7.42], [4.357, 10.601, 3.855], [3.715, 1.716, 1.903], [1.44, 8.594, 9.803], [10.149, 10.024, 0.4], [7.635, 3.67, 0.192], [0.039, 9.954, 5.531], [6.86, 7.37, 7.928], [5.012, 4.73, 2.047], [6.167, 1.731, 2.022], [3.636, 7.214, 0.46], [10.505, 6.911, 3.886], [5.482, 1.978, 9.577], [8.815, 5.579, 1.439], [1.033, 3.46, 4.231], [7.502, 6.957, 4.82], [4.06, 6.511, 7.871], [0.992, 5.973, 8.591], [0.598, 3.373, 7.195], [9.929, 2.303, 1.514], [1.851, 7.471, 5.954]]}}, "run_times": ["melt and quenches on learned NEPs in LAMMPS, and an anneal on PET-MAD-S 1.6, 6 runs (123 to 127 atoms): 6,992 to 7,462 s each on 4 vCPUs (AMD EPYC).", "r²SCAN+rVV10 relaxation in VASP, 6 runs (123 to 127 atoms): 202 to 1,159 s each on 16 vCPUs (AMD EPYC, Intel Xeon).", "r²SCAN response to a field in VASP, 4 runs (123 to 127 atoms): 530 to 1,176 s each on 16 vCPUs (AMD EPYC, Intel Xeon).", "r²SCAN+rVV10 force constants in VASP, 3 runs (123 to 127 atoms): 577 to 1,035 s each on 16 vCPUs (AMD EPYC).", "r²SCAN+rVV10 elastic constants in VASP, 6 runs (123 to 127 atoms): 539 to 1,210 s each on 16 vCPUs (AMD EPYC, Intel Xeon).", "HSE06 levels in VASP, 4 runs (123 to 127 atoms): 72 to 136 s each on 16 vCPUs (AMD EPYC, Intel Xeon).", "r²SCAN optical spectrum in VASP, 4 runs (123 to 127 atoms): 389 to 690 s each on 16 vCPUs (AMD EPYC, Intel Xeon).", "r²SCAN+rVV10 force constants in VASP, with no result: 409 s on 16 vCPUs (AMD EPYC)."]}